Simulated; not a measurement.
{"formula": "NiAsF", "space_group": "P2_1", "property": "electronic permittivity and Born charges", "method": {"name": "HSE06 perturbation theory, with the ions held, on the structure from r²SCAN, in its magnetic order", "program": "dft", "known_error": "In our tests of HSE06 on 15 magnetic insulators, beside four in which it gave no value or didn't finish, the electronic permittivity was typically 6% from the measured one, and no crystal's mean error was much over 10%, except in two compounds of Eu, whose values were 20 and 51% too high."}, "notes": ["The structure's stability wasn't tested in HSE06.", "The remaining notes are on the crystal's structure and ground state.", "r²SCAN can choose the wrong magnetic order, or give one to a crystal that really has none."], "caution": "Some of these results are doubtful; see the notes after them.", "values": {"electronic_permittivity": null, "refractive_index": null, "principal_refractive_indices": null, "birefringence": null, "reflectance_below_the_gap": null, "electronic_polarisability_Å3_per_formula_unit": null, "electronic_permittivity_tensor": null, "born_charges_e": null}, "structure": {"cell": {"a": 3.45, "b": 4.258, "c": 5.874, "beta": 93.43}, "sites": [["Ni", "2a", 0.2276, 0, 0.2961], ["As", "2a", 0.298, 0.6989, 0.9624], ["F", "2a", 0.2489, 0.3189, 0.5391]], "relaxed_in": "r²SCAN", "starting_structure": "a calculated one from the Open Quantum Materials Database"}, "ground_state": {"method": "r²SCAN", "program": "dft", "energy_above_hull_meV_per_atom": 349, "magnetic_order": "antiferromagnetic"}, "notes_on_the_results": {"notes": ["The field's first k-mesh was too coarse, so HSE06's response is from a finer one.", "The numbers that follow are only as calculated, and are too unsure to count as results. The response to a field didn't converge with the k-points of our usual mesh, nor with those of a finer one.", "Electronic permittivity ε∞, with the ions held: 29.94 along b, and from 5.33 to 19.35 in the plane of a and c, with a mean of 18.21. Well below the gap and above the vibrations, the mean gives a refractive index of 4.267, and the birefringence is 3.163.", "Born charges in e, as means over directions: Ni +1.73 (principal values +0.86, +1.89 and +2.44), As −0.11 (principal values −1.35, −0.14 and +1.16), F −1.62 (principal values −2.73, −1.58 and −0.56).", "Where the gap without exact exchange is narrow or closed, as it is here, HSE06's electronic permittivity can be far off.", "The remaining notes are on the crystal's structure and ground state.", "The crystal's relaxation began in space group Pmn2_1 with 6 atoms in the primitive cell, and didn't keep that symmetry.", "Against the structure on which the magnetic orders were first compared, the lowest one's relaxation strains the crystal by up to 5.2% and shifts atoms by up to 0.16 Å.", "Without a U, the gap in r²SCAN of a compound with moments on an open d shell can be several times too narrow."]}, "run_times": {"this_property": ["HSE06 single point (12 atoms, 48 k-points, spin-polarised): 38 s on 16 vCPUs (Intel Xeon).", "HSE06 DFPT permittivity and Born charges with their ground state, 2 runs (12 atoms, spin-polarised): 41 min (48 k-points) and 3.3 h (192 k-points) on 32 vCPUs (Intel Xeon).", "PBEsol+U single point, 4 runs (12 atoms, spin-polarised): from 5 s (36 k-points, light settings) to 19 s (60 k-points) on 4 vCPUs, summing to 43 s.", "PBEsol+U single point (12 atoms, 252 k-points, spin-polarised): 16 s on 16 vCPUs (Intel Xeon).", "PBEsol+U search for the lowest filling of the orbitals, 2 runs (12 atoms, 20 k-points, spin-polarised, light settings): 5 to 19 s each on 4 vCPUs (AMD EPYC).", "PBEsol+U single point with band energies, 4 runs (12 atoms, 252 k-points, spin-polarised): from 15 s (bands at 37 k-points) to 53 s (bands at 23 k-points) on 16 vCPUs, summing to 2.0 min.", "Together these used 130 vCPU-hours."]}}